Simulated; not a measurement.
{"formula": "NaLiNpSe3", "space_group": "P2_1/m", "property": "electric field gradients and quadrupole couplings", "method": {"name": "r²SCAN+rVV10", "program": "dft", "known_error": "In our tests on 74 crystals, none a known magnet or with a U, 83 quadrupole couplings lay typically 10% from the measured ones, but small ones can be far off, and in four salts with nearly degenerate d orbitals Fe's Mössbauer splittings were mostly 1.6 to 3 times too large."}, "notes": ["The gradients are for atoms at rest. Vzz is the tensor's principal value of largest size. A coupling is the size of eQVzz/h, for the isotope's tabulated quadrupole moment Q (Stone, IAEA, INDC(NDS)-0833, 2021). A site's number counts its element's sites in the structure's order.", "Spin–orbit coupling is left out, which can move the gradients at and beside Np. In our tests it moved some heavy elements' by next to nothing, and Bi's in Bi₂Se₃ by over half.", "The gradients are those of the magnetic state, whose order, uneven filling of the orbitals or slight distortion can give a site a gradient or an asymmetry that the structure's symmetry forbids. Where it makes a site's atoms differ, the largest is given. An NQR line leaves out the hyperfine field of that order, which would split it.", "The remaining notes are on the crystal's structure and ground state.", "A partly filled 5f shell has several states in r²SCAN, and a calculation can end in one that is up to 0.1 eV per atom above the lowest, with another gap and another ranking of the magnetic orders.", "The ground state's moments on neptunium are the spins alone, without the orbital moments that spin–orbit coupling brings. The real moments on neptunium, and their order, may be quite different, or they may vanish.", "r²SCAN puts the filled 5f levels of neptunium too high and the empty ones too low, so the real gap may be much wider than r²SCAN's.", "r²SCAN+rVV10 can choose the wrong magnetic order, or give one to a crystal that really has none."], "caution": "Some of these results are doubtful; see the notes after them.", "structure": {"cell": {"a": 7.13, "b": 4.152, "c": 9.777, "beta": 91.52}, "sites": [["Na", "2e", 0.0834, 0.25, 0.1781], ["Li", "2e", 0.7814, 0.25, 0.4831], ["Np", "2e", 0.4089, 0.25, 0.8138], ["Se", "2e", 0.089, 0.25, 0.6598], ["Se", "2e", 0.4342, 0.25, 0.3372], ["Se", "2e", 0.7282, 0.25, 0.0061]], "relaxed_in": "r²SCAN+rVV10", "starting_structure": "a calculated one from the Alexandria database"}, "values": {"sites": {"Na": {"Vzz_1e21_V_per_m2": 0.198, "asymmetry": 0.58, "Vzz_axis": "at 59° to its shortest bond (to Se)", "isotope": "23Na", "quadrupole_coupling_size_MHz": 0.499, "highest_NQR_line_MHz": 0.263}, "Li": {"Vzz_1e21_V_per_m2": 0.04, "asymmetry": 0.38, "isotope": "7Li", "quadrupole_coupling_size_MHz": 0.038, "highest_NQR_line_MHz": 0.02}, "Np": {"Vzz_1e21_V_per_m2": null}, "Se1": {"Vzz_1e21_V_per_m2": 0.64, "asymmetry": 0.9}, "Se2": {"Vzz_1e21_V_per_m2": -1.58, "asymmetry": 0.12}, "Se3": {"Vzz_1e21_V_per_m2": -1.8, "asymmetry": 0.82}}}, "ground_state": {"method": "r²SCAN+rVV10", "program": "dft", "energy_above_hull_meV_per_atom": 28, "magnetic_order": "antiferromagnetic"}, "notes_on_the_results": {"notes": ["In 10²¹ V/m², Vzz comes out as +8.07 (asymmetry 0.53) at Np. That isn't given as a value, since the f shell may be partly filled, and this calculation can't be relied on for which of its orbitals are filled.", "Where the asymmetry is near 1, Vzz's sign and axis say little.", "The remaining notes are on the crystal's structure and ground state.", "The crystal's relaxation moved far from the starting structure."]}, "run_times": {"this_property": ["r²SCAN+rVV10 single point with electric field gradients (24 atoms, 72 k-points, spin-polarised): 4.7 min on 16 vCPUs (AMD EPYC)."]}}